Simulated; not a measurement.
{"formula": "TiSi2", "space_group": "Fddd", "property": "relaxed structure and ground state", "method": {"name": "PBE0", "program": "dft", "in_general": "The crystal is relaxed with density functional theory in a plane-wave PAW code, using PBE0, a hybrid functional with a quarter of exact exchange, with spin. DFT starts from a learned potential's guess (PET-MAD or PET-OMat) where that lies near the starting structure, and from the starting structure too where the guess goes far. A few collinear magnetic orders are tried wherever a moment survives, and the relaxation keeps the starting symmetry unless such an order lowers it. All this is at 0 K, for perfectly ordered crystals, without zero-point energy, spin–orbit coupling, a Hubbard U or long-range dispersion forces. Here r²SCAN relaxes each crystal first and searches its magnetic orders. PBE0 then relaxes it again on a coarser k-mesh, and its energy is corrected to the usual mesh by the change that r²SCAN shows between the two. In HSE06, where we tested it, that leaves an error of about 2 meV per atom in an insulator, and up to 20 in a metal. Where both functionals give a crystal no moments and a gap of over 0.15 eV, and r²SCAN shows that the coarser mesh displaces its structure, that is corrected in the same way."}, "notes": ["PBE0 began from r²SCAN's result, and ran on a coarser k-mesh. Its energy is corrected to the usual mesh by the change that r²SCAN shows between the two, which in a metal leaves it uncertain by 5 to 20 meV per atom."], "structure": {"origin_choice": 2, "cell": {"a": 4.769, "b": 8.212, "c": 8.464}, "sites": [["Ti", "8a", 0.125, 0.125, 0.125], ["Si", "16f", 0.125, 0.4609, 0.125]], "relaxed_in": "PBE0", "starting_structure": "a measured one from the Crystallography Open Database", "before_relaxation": {"space_group": "Fddd", "origin_choice": 2, "cell": {"a": 4.8, "b": 8.268, "c": 8.552}, "sites": [["Ti", "8a", 0.125, 0.125, 0.125], ["Si", "16f", 0.125, 0.4617, 0.125]]}}, "values": {"volume_Å3_per_atom": 13.81, "density_g_per_cm3": 4.17, "band_gap_eV": 0.0, "magnetic_order": "none"}, "measured": ["Measured at an unlisted temperature: a = 4.800 Å, b = 8.268 Å and c = 8.552 Å (Materials Research Society Symposia Proceedings 646 N4.3.1, 2001; COD 1532210). The relaxed volume is 2.3% smaller. In the measured cell, the relaxed fractional coordinates put every atom within 0.01 Å of its measured place."], "notes_on_the_results": {"notes": ["Relaxed TiSi₂: space group Fddd, 6 atoms in the primitive cell, 13.81 Å³ per atom, 4.17 g/cm³", "Neighbours: Ti has 10 Si (4 at 2.53, 4 at 2.74 and 2 at 2.76 Å) and 4 Ti at 3.18 Å. Si has 5 Si (2 at 2.51, 1 at 2.69 and 2 at 2.77 Å) and 5 Ti (2 at 2.53, 2 at 2.74 and 1 at 2.76 Å).", "Formation energy: −0.575 eV per atom, from ω-Ti (space group P6/mmm; PBE0 puts this form 12 meV per atom lower than hcp Ti) and Si (space group Fd-3m).", "Magnetism: no moments. No lower state with moments came from a search in r²SCAN, or from a start with high spins in PBE0.", "r²SCAN had relaxed the crystal to 13.96 Å³ per atom.", "Band gap (PBE0): none, so it is a metal."]}, "run_times": {"this_calculation": ["r²SCAN single point, 7 runs (6 atoms): from 5 s (135 k-points) to 19 s (1,080 k-points) on 4 vCPUs (Intel Xeon), summing to 82 s.", "r²SCAN relaxation (6 atoms, 8×8×8 k-mesh, 6 steps): 16 s on 4 vCPUs (Intel Xeon).", "r²SCAN relaxation (6 atoms, 1,080 k-points, 5 steps): 11 s on 16 vCPUs (Intel Xeon).", "PBE0 single point, 3 runs (6 atoms, 135 k-points): from 22 s to 58 s (spin-polarised) on 16 vCPUs, summing to 2.2 min.", "PBE0 relaxation (6 atoms, 135 k-points, 5 steps): 74 s on 16 vCPUs (Intel Xeon).", "Together these used 65 vCPU-minutes."]}}